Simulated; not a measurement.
{"formula": "Sc4Ti2Si3C3", "space_group": "C2/c", "property": "electric field gradients and quadrupole couplings", "method": {"name": "r²SCAN", "program": "dft", "known_error": "In our tests on 74 crystals, 83 quadrupole couplings of various elements lay typically 10% from the measured ones, and within 25% four times in five, though small ones can be far off."}, "notes": ["The gradients are for atoms at rest. Vzz is the tensor's principal value of largest size. A coupling is the size of eQVzz/h, for the isotope's tabulated quadrupole moment Q (Stone, IAEA, INDC(NDS)-0833, 2021). A site's number counts its element's sites in the structure's order."], "structure": {"cell": {"a": 9.729, "b": 5.613, "c": 13.675, "beta": 104.05}, "sites": [["Sc", "8f", 0.1166, 0.0782, 0.0982], ["Sc", "8f", 0.2139, 0.0864, 0.4018], ["Ti", "8f", 0.0599, 0.4135, 0.9216], ["Si", "4e", 0, 0.8417, 0.25], ["Si", "8f", 0.1278, 0.4568, 0.2493], ["C", "4c", 0.25, 0.25, 0], ["C", "8f", 0.0789, 0.2633, 0.5001]], "relaxed_in": "r²SCAN", "starting_structure": "a calculated one from the Open Quantum Materials Database"}, "values": {"sites": {"Sc1": {"Vzz_1e21_V_per_m2": 0.69, "asymmetry": 0.37, "Vzz_axis": "towards a neighbouring C", "isotope": "45Sc", "quadrupole_coupling_size_MHz": 3.67, "highest_NQR_line_MHz": 0.776}, "Sc2": {"Vzz_1e21_V_per_m2": 0.72, "asymmetry": 0.25, "Vzz_axis": "towards a neighbouring C", "isotope": "45Sc", "quadrupole_coupling_size_MHz": 3.83, "highest_NQR_line_MHz": 0.816}, "Ti": {"Vzz_1e21_V_per_m2": 1.23, "asymmetry": 0.07, "isotope": "49Ti", "quadrupole_coupling_size_MHz": 7.33, "highest_NQR_line_MHz": 1.57}, "Si1": {"Vzz_1e21_V_per_m2": -6.18, "asymmetry": 0.09}, "Si2": {"Vzz_1e21_V_per_m2": -6.3, "asymmetry": 0.13}, "C1": {"Vzz_1e21_V_per_m2": -0.82, "asymmetry": 0.38}, "C2": {"Vzz_1e21_V_per_m2": 0.56, "asymmetry": 0.24}}}, "ground_state": {"method": "r²SCAN", "program": "dft", "energy_above_hull_meV_per_atom": 83, "magnetic_order": "none"}, "notes_on_the_results": {"notes": ["At Ti, Si1, Si2, C1 and C2, a coarser mesh of k-points may change the gradient by up to a quarter, or by 0.04 × 10²¹ V/m² where it is small."]}, "run_times": {"this_property": ["r²SCAN single point with electric field gradients, 2 runs (24 atoms): 26 s (288 k-points) and 44 s (576 k-points) on 16 vCPUs (Intel Xeon)."]}}